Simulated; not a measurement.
{"formula": "AlHS", "space_group": "Pnnm", "property": "refractive index and optical absorption", "method": {"name": "r²SCAN+rVV10 by independent particles, moved to HSE06's gap, without excitons, local fields, phonons or spin–orbit coupling", "program": "dft", "known_error": "In our tests on 54 crystals with direct gaps over 1.2 eV, it missed the refractive index measured below the gap by 3% on average, while Abbe numbers were about a quarter too high, and absorption near the edge was often only half the measured."}, "notes": ["Local fields would lower the index and the absorption most for light polarised perpendicular to its layers. In our tests on four layered semiconductors, that index less the one within the layers was 0.2 to 0.6 too high, so a large birefringence may be half the real one, and a small one many times too small or of the wrong sign.", "The remaining notes are on the crystal's structure and ground state.", "The gap in r²SCAN+rVV10 is typically 20 to 30% too narrow, by our tests."], "structure": {"cell": {"a": 4.807, "b": 11.689, "c": 3.635}, "sites": [["Al", "4g", 0.031, 0.1602, 0], ["H", "4g", 0.2423, 0.0576, 0], ["S", "4g", 0.2409, 0.3382, 0]], "relaxed_in": "r²SCAN+rVV10", "starting_structure": "a calculated one, made by putting other elements into a structure from the Materials Project or the Crystallography Open Database and relaxing it with the learned potential PET-OMat"}, "values": {"refractive_index_at_long_wavelengths": 2.03, "electronic_permittivity": 4.13, "refractive_index_at_589_nm": 2.09, "refractive_index_at_589_nm_by_polarisation": {"along a": 2.08, "along b": 2.06, "along c": 2.13}, "birefringence_at_long_wavelengths": 0.067, "birefringence_at_589_nm": 0.071, "abbe_number": 27, "onset_of_direct_absorption_at_1_per_μm_eV": 5.03, "onset_above_band_gap_eV": 0.63, "onset_of_direct_absorption_at_10_per_μm_eV": 5.63, "direct_absorption_at_589_nm_per_μm": 0, "efficiency_of_an_ideal_solar_cell_0.5_μm_thick_by_direct_absorption_percent": 0.0}, "ground_state": {"method": "r²SCAN+rVV10", "program": "dft", "energy_above_hull_meV_per_atom": 41, "magnetic_order": "none"}, "notes_on_the_results": {"notes": ["Every transition is moved up by 0.61 eV, which makes the least direct gap 4.40 eV, as in HSE06. That is also its band gap.", "The transition across r²SCAN+rVV10's least direct gap, at Γ, is forbidden or nearly so: its Kane energy 2|p|²/m is under 0.01 eV. The first transition at that point whose mean Kane energy is 1 eV or more lies 0.64 eV higher.", "Direct absorption that is under 1 per μm, but can still matter in a thick piece, begins at the least direct gap of 4.40 eV.", "Some polarisation reaches 1 per μm at 4.96 eV, and at 5.36 eV all of them do, a spread of 0.39 eV. By axis, it is first reached at 5.19 eV along a, 4.96 eV along b and 5.36 eV along c.", "Up to 11 eV, the mean ε₂, smoothed by 0.1 eV, has a peak of 12 at 7.2 eV.", "The onsets share the error of HSE06's gap. In our tests on crystals other than halides to which it gave 4 to 6 eV, HSE06 missed 14 measured band gaps by 0.4 eV on average, nearly always too narrow, and 28 edges of absorption by as much, either way."]}, "run_times": {"this_property": ["HSE06 single point with band energies (12 atoms, 30 k-points, bands at 6 k-points): 18 s on 16 vCPUs (AMD EPYC).", "r²SCAN+rVV10 single point with independent-particle optics (12 atoms, 80 k-points, 40-point k-mesh for the optics, 62 bands, k·p interpolation between the k-points): 27 s on 4 vCPUs (AMD EPYC).", "r²SCAN+rVV10 single point with independent-particle optics (12 atoms, 80 k-points, 1 k-point for the optics, 24 empty bands): 10 s on 4 vCPUs (AMD EPYC).", "Together these used 7.3 vCPU-minutes."]}}